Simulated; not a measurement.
{"material": "amorphous Mg₀.₉Ge₀.₁O₀.₆₇N₀.₂₉ on Si", "family": "amorphous insulators on silicon, germanium and other cubic channels", "design": {"channel": "Si", "host": "Mg", "guest": "Ge", "share": 0.1, "nitrogen": 0.3}, "what": "one periodic stack of amorphous Mg₀.₉Ge₀.₁O₀.₆₇N₀.₂₉ and Si(001), with two interfaces", "formula": "Mg69Ge8N26O62Si88", "method": "A stack is periodic, with two abrupt interfaces on Si(001), and has no native oxide, interlayer, hydrogen or fixed charge. The insulator has just enough extra anions to take the electrons of the faces' cut bonds. The insulator was melted and quenched between the faces by the learned potential PET-MAD, with every mass set to 25 u, under restraints that keep the channel whole, its back bonds free of anions, the anions apart and the film unpolarised. Then r²SCAN relaxed it for up to about eight steps at one k-point, with the channel's inner planes held, and lined up the two sides by the potentials at their atoms. The insulator's edges are medians over 6 cells of the glass alone, which PET-MAD quenched and r²SCAN relaxed. They are from PBE0 with 1/ε∞ of exact exchange, in one snapshot of PET-MAD's zero-point and 300 K vibrations. The channel's edges are HSE06's at r²SCAN's lattice, with the valence edge raised as spin–orbit coupling raises r²SCAN's. The code is our DFT code, but for the channel's lattice and spin–orbit shift and the glass's ε∞, which are VASP's.", "check_against_measurements": {"summary": "This method failed its check, against internal photoemission from one group on 12 channels and photoemission from seven groups on silicon. Between channels, a change in the insulator's conduction edge over the channel's valence edge was 0.68 eV off (root mean square), where 0.5 was allowed and predicting no change gives 0.70. A change of insulator was 0.69 eV off for electrons, against 0.64, and 0.87 for holes, against 0.92. Without silica, both were about twice as far off as predicting no change. Against internal photoemission, the conduction edges of insulators other than silica lay 0.5 eV too low on silicon, on average, and 0.5 eV too high on germanium. Barriers for holes were 0.7 eV too high on average, and Al₂O₃'s and HfO₂'s on silicon 0.9 to 2.3 eV too high. Nine of the alloy channels weren't compared, SiGe among them. The channel's gap, which the barrier for electrons subtracts, is unchecked, as are the density, the permittivity and the bonds.", "properties": {}}, "caveats": ["The potential feels no long-range field, and it sets where the ions near the interface end up, and so the interface's dipole. Melting eight pairs again in r²SCAN moved their mean barriers by up to 0.7 eV, and the standard errors leave that out.", "A stack has a gap if r²SCAN gives it over 0.3 eV at its one k-point. The others are averaged in, and the mean is unsound if they are the majority.", "By our own rule, a cell is partly crystallised if its cations' strongest Bragg peak is over half a perfect crystal's. Glassy ones have 0.15 to 0.4 of it, and some lie between.", "The hybrid's gaps of these glasses can miss those of real films by about 2 eV either way. Silica's is 9.9 eV against a measured 8.9 (Afanas'ev and Stesmans, 2000)."], "against_photoemission": "This very pair wasn't compared. In the check's MgO on Si, the insulator's conduction edge over the channel's valence edge is 0.80 eV below one group's measured value, and the barrier for holes is 0.31 eV above what follows from that group's gap of the insulator. Nitrogen moves the valence edge, and this design may miss by another amount.", "this_stack": {"electron_barrier_ev": 0.166, "hole_barrier_ev": 2.446, "r2scan_gap_at_one_k_point_ev": 0.798}, "mean_of_all_stacks": {"electron_barrier_ev": null, "hole_barrier_ev": null, "percent_with_a_gap": 40.0}, "partly_crystallised": false, "strongest_bragg_peak_of_the_cations": 0.169, "mean_atom_of_the_channel_faces": {"bonds_to_insulator_anions": 2.0, "bonds_to_insulator_cations": 0.5, "bonds_along_the_face": 0.0, "share_with_under_four_bonds": 0.0}, "largest_force_left_ev_angstrom": 0.092, "quench_ps": 14.1, "structure_from_learned_potential": {"lattice_angstrom": [[10.88, 0.0, 0.0], [0.0, 10.88, 0.0], [0.0, 0.0, 33.363]], "sites_fractional": [["Si", 0.9987, 0.9797, 0.4061], ["Si", 0.279, 0.2772, 0.4139], ["Si", 0.0159, 0.5152, 0.407], ["Si", 0.2263, 0.7195, 0.4094], ["Si", 0.5209, 0.025, 0.4087], ["Si", 0.7222, 0.2369, 0.415], ["Si", 0.4723, 0.4904, 0.4114], ["Si", 0.7688, 0.7889, 0.4104], ["Si", 0.128, 0.3711, 0.3694], ["Si", 0.3743, 0.13, 0.3693], ["Si", 0.1303, 0.8673, 0.3656], ["Si", 0.3725, 0.6235, 0.3667], ["Si", 0.6202, 0.3781, 0.3706], ["Si", 0.8746, 0.1308, 0.3721], ["Si", 0.6282, 0.8847, 0.3663], ["Si", 0.8683, 0.6286, 0.3704], ["Si", 0.0004, 0.2483, 0.3283], ["Si", 0.2527, 0.0017, 0.3273], ["Si", 0.9973, 0.7462, 0.3266], ["Si", 0.248, 0.4984, 0.3264], ["Si", 0.5, 0.2533, 0.3274], ["Si", 0.7556, 0.0073, 0.3266], ["Si", 0.5016, 0.7514, 0.3273], ["Si", 0.7471, 0.4998, 0.3284], ["Si", 0.125, 0.125, 0.2853], ["Si", 0.375, 0.375, 0.2853], ["Si", 0.125, 0.625, 0.2853], ["Si", 0.375, 0.875, 0.2853], ["Si", 0.625, 0.125, 0.2853], ["Si", 0.875, 0.375, 0.2853], ["Si", 0.625, 0.625, 0.2853], ["Si", 0.875, 0.875, 0.2853], ["Si", 0.0, 0.0, 0.2446], ["Si", 0.25, 0.25, 0.2446], ["Si", 0.0, 0.5, 0.2446], ["Si", 0.25, 0.75, 0.2446], ["Si", 0.5, 0.0, 0.2446], ["Si", 0.75, 0.25, 0.2446], ["Si", 0.5, 0.5, 0.2446], ["Si", 0.75, 0.75, 0.2446], ["Si", 0.125, 0.375, 0.2038], ["Si", 0.375, 0.125, 0.2038], ["Si", 0.125, 0.875, 0.2038], ["Si", 0.375, 0.625, 0.2038], ["Si", 0.625, 0.375, 0.2038], ["Si", 0.875, 0.125, 0.2038], ["Si", 0.625, 0.875, 0.2038], ["Si", 0.875, 0.625, 0.2038], ["Si", 0.0, 0.25, 0.163], ["Si", 0.25, 0.0, 0.163], ["Si", 0.0, 0.75, 0.163], ["Si", 0.25, 0.5, 0.163], ["Si", 0.5, 0.25, 0.163], ["Si", 0.75, 0.0, 0.163], ["Si", 0.5, 0.75, 0.163], ["Si", 0.75, 0.5, 0.163], ["Si", 0.125, 0.125, 0.1223], ["Si", 0.375, 0.375, 0.1223], ["Si", 0.125, 0.625, 0.1223], ["Si", 0.375, 0.875, 0.1223], ["Si", 0.625, 0.125, 0.1223], ["Si", 0.875, 0.375, 0.1223], ["Si", 0.625, 0.625, 0.1223], ["Si", 0.875, 0.875, 0.1223], ["Si", 0.0002, 0.0015, 0.079], ["Si", 0.2516, 0.2509, 0.0785], ["Si", 0.0073, 0.4956, 0.0808], ["Si", 0.2453, 0.7564, 0.0832], ["Si", 0.4947, 0.0076, 0.0803], ["Si", 0.7473, 0.2517, 0.0821], ["Si", 0.5005, 0.5008, 0.0798], ["Si", 0.7494, 0.7528, 0.0815], ["Si", 0.1264, 0.3702, 0.0345], ["Si", 0.3808, 0.1367, 0.0345], ["Si", 0.147, 0.8923, 0.0387], ["Si", 0.3663, 0.6328, 0.043], ["Si", 0.6419, 0.3871, 0.0394], ["Si", 0.8596, 0.1214, 0.0397], ["Si", 0.6218, 0.8806, 0.0417], ["Si", 0.8885, 0.6339, 0.044], ["Si", 0.9594, 0.2602, 0.9985], ["Si", 0.2936, 0.9862, 0.9878], ["Si", 0.0285, 0.7509, 0.0049], ["Si", 0.2304, 0.5362, 0.9971], ["Si", 0.5349, 0.252, 0.9965], ["Si", 0.7094, 0.0222, 0.9948], ["Si", 0.4769, 0.7727, 0.0037], ["Si", 0.7996, 0.4971, 0.9983], ["Mg", 0.8331, 0.2636, 0.8547], ["O", 0.2287, 0.219, 0.4591], ["Mg", 0.8627, 0.4664, 0.9222], ["Mg", 0.5762, 0.6969, 0.8617], ["Mg", 0.1222, 0.9992, 0.6544], ["Mg", 0.9748, 0.5487, 0.6434], ["N", 0.5224, 0.1765, 0.5208], ["O", 0.6929, 0.2816, 0.8206], ["Mg", 0.897, 0.8854, 0.6975], ["Mg", 0.6956, 0.7624, 0.5089], ["O", 0.7483, 0.9152, 0.6647], ["O", 0.0039, 0.5503, 0.8895], ["Mg", 0.8221, 0.429, 0.488], ["Mg", 0.8135, 0.9479, 0.7875], ["O", 0.0608, 0.7523, 0.4999], ["O", 0.2831, 0.5268, 0.9507], ["O", 0.6078, 0.6389, 0.7483], ["O", 0.5026, 0.8867, 0.7197], ["O", 0.2589, 0.1291, 0.6464], ["Mg", 0.7933, 0.7591, 0.9621], ["O", 0.5166, 0.2285, 0.6156], ["Mg", 0.1032, 0.4075, 0.8681], ["Mg", 0.6585, 0.8044, 0.7048], ["O", 0.2801, 0.8839, 0.6714], ["Mg", 0.0533, 0.4114, 0.5599], ["Mg", 0.777, 0.594, 0.5692], ["O", 0.5279, 0.6787, 0.9697], ["Mg", 0.9094, 0.4162, 0.7818], ["Mg", 0.5615, 0.175, 0.8389], ["Mg", 0.7849, 0.95, 0.8844], ["Mg", 0.6102, 0.4178, 0.8592], ["Mg", 0.0659, 0.9586, 0.844], ["O", 0.0441, 0.7913, 0.721], ["Mg", 0.5341, 0.5646, 0.6298], ["O", 0.0735, 0.1724, 0.5754], ["N", 0.6504, 0.4455, 0.5957], ["N", 0.7772, 0.2716, 0.6518], ["Mg", 0.4075, 0.3014, 0.4877], ["N", 0.7633, 0.7885, 0.5679], ["Mg", 0.08, 0.1997, 0.7949], ["Mg", 0.4246, 0.7588, 0.6709], ["Mg", 0.6858, 0.5191, 0.7088], ["Mg", 0.971, 0.8967, 0.4809], ["O", 0.1243, 0.6401, 0.6472], ["Mg", 0.1696, 0.2136, 0.9519], ["O", 0.4478, 0.1476, 0.7148], ["O", 0.7259, 0.5682, 0.5131], ["O", 0.5052, 0.5601, 0.8969], ["Mg", 0.078, 0.585, 0.48], ["Mg", 0.5698, 0.0384, 0.7441], ["Mg", 0.4021, 0.7913, 0.7583], ["O", 0.9296, 0.3233, 0.5248], ["O", 0.69, 0.7653, 0.4503], ["O", 0.9687, 0.0436, 0.6816], ["O", 0.904, 0.5963, 0.7905], ["Mg", 0.3502, 0.3707, 0.8228], ["Mg", 0.5641, 0.9344, 0.8448], ["Mg", 0.5713, 0.0858, 0.5751], ["Mg", 0.3282, 0.979, 0.6191], ["O", 0.7425, 0.3521, 0.8967], ["Mg", 0.5453, 0.5605, 0.5032], ["Mg", 0.2154, 0.7349, 0.6054], ["O", 0.5091, 0.5876, 0.447], ["Mg", 0.0287, 0.9905, 0.9419], ["N", 0.0165, 0.2929, 0.7411], ["O", 0.9666, 0.8208, 0.966], ["Mg", 0.6569, 0.8352, 0.6187], ["O", 0.4389, 0.436, 0.5266], ["Mg", 0.6885, 0.261, 0.7641], ["N", 0.2488, 0.0244, 0.8515], ["Mg", 0.2701, 0.028, 0.4647], ["O", 0.0061, 0.1628, 0.964], ["Mg", 0.245, 0.5034, 0.642], ["O", 0.2695, 0.2107, 0.7911], ["Mg", 0.4895, 0.7769, 0.4539], ["Ge", 0.4104, 0.8353, 0.5477], ["Ge", 0.5179, 0.5661, 0.7872], ["O", 0.7432, 0.0914, 0.7514], ["N", 0.1209, 0.6181, 0.4233], ["Mg", 0.1008, 0.8777, 0.7699], ["N", 0.6105, 0.1283, 0.9736], ["O", 0.1163, 0.6385, 0.9843], ["O", 0.1503, 0.4605, 0.5132], ["Mg", 0.1606, 0.255, 0.6167], ["N", 0.4804, 0.9155, 0.5901], ["N", 0.8909, 0.3842, 0.9791], ["O", 0.8009, 0.8075, 0.7444], ["Mg", 0.6123, 0.2325, 0.9184], ["O", 0.7737, 0.3944, 0.7425], ["Mg", 0.3615, 0.4254, 0.9051], ["O", 0.5966, 0.7097, 0.6583], ["N", 0.2721, 0.9394, 0.5209], ["Mg", 0.7426, 0.6955, 0.7926], ["N", 0.7675, 0.0827, 0.5834], ["Mg", 0.406, 0.5047, 0.7139], ["O", 0.9732, 0.4583, 0.4524], ["O", 0.4861, 0.8442, 0.8906], ["Mg", 0.4021, 0.2384, 0.6639], ["O", 0.2885, 0.77, 0.4538], ["O", 0.3656, 0.6329, 0.6299], ["O", 0.4277, 0.694, 0.8087], ["Mg", 0.8757, 0.3645, 0.6939], ["Mg", 0.3057, 0.1747, 0.8836], ["N", 0.4422, 0.4298, 0.7724], ["O", 0.2115, 0.4128, 0.5934], ["O", 0.1094, 0.7774, 0.822], ["O", 0.2044, 0.3073, 0.9054], ["N", 0.7613, 0.5806, 0.9568], ["O", 0.8895, 0.88, 0.4264], ["O", 0.9867, 0.3226, 0.8303], ["O", 0.9475, 0.9832, 0.5311], ["O", 0.5132, 0.7529, 0.5139], ["O", 0.7297, 0.9274, 0.9535], ["Mg", 0.1201, 0.0037, 0.5575], ["N", 0.2297, 0.0373, 0.9436], ["Mg", 0.3714, 0.2768, 0.7459], ["Mg", 0.2898, 0.5076, 0.5476], ["O", 0.0798, 0.002, 0.4477], ["Mg", 0.8194, 0.354, 0.5966], ["Mg", 0.2967, 0.9104, 0.8987], ["Mg", 0.4094, 0.6999, 0.9252], ["Ge", 0.2181, 0.7873, 0.5057], ["Mg", 0.262, 0.6774, 0.8407], ["O", 0.2502, 0.4962, 0.8503], ["Mg", 0.1862, 0.7338, 0.6927], ["Mg", 0.9845, 0.6582, 0.8388], ["N", 0.2892, 0.703, 0.5479], ["Mg", 0.9164, 0.159, 0.5474], ["N", 0.7238, 0.8347, 0.8366], ["O", 0.6369, 0.5649, 0.8244], ["O", 0.2779, 0.9408, 0.7636], ["Mg", 0.8087, 0.0825, 0.6449], ["N", 0.6299, 0.1185, 0.4317], ["Mg", 0.9232, 0.6641, 0.7354], ["Ge", 0.3268, 0.0484, 0.8046], ["N", 0.9936, 0.0269, 0.788], ["N", 0.2813, 0.3707, 0.6957], ["O", 0.6965, 0.9613, 0.5073], ["N", 0.4558, 0.2923, 0.87], ["O", 0.7642, 0.3072, 0.4541], ["Ge", 0.6283, 0.3395, 0.6408], ["O", 0.5103, 0.346, 0.9574], ["O", 0.9567, 0.9801, 0.8892], ["Ge", 0.58, 0.0685, 0.484], ["O", 0.3394, 0.6729, 0.7179], ["Ge", 0.795, 0.9452, 0.5541], ["O", 0.923, 0.4999, 0.5901], ["Mg", 0.9277, 0.1158, 0.7356], ["Mg", 0.3523, 0.9953, 0.7101], ["Mg", 0.5371, 0.3319, 0.5607], ["O", 0.1618, 0.911, 0.6045], ["Mg", 0.5518, 0.9627, 0.9336], ["O", 0.634, 0.0679, 0.8844], ["Ge", 0.1255, 0.3374, 0.7048], ["N", 0.3882, 0.3739, 0.4315], ["N", 0.4041, 0.8812, 0.9742], ["Mg", 0.0766, 0.325, 0.4813], ["N", 0.4611, 0.9725, 0.4543], ["O", 0.0444, 0.3679, 0.6594], ["Mg", 0.5865, 0.5216, 0.9491], ["N", 0.4929, 0.0448, 0.8015], ["N", 0.5409, 0.4293, 0.677], ["O", 0.8657, 0.5573, 0.6906], ["Mg", 0.138, 0.6247, 0.9233], ["O", 0.2513, 0.7365, 0.8977]]}, "structure_after_r2scan": {"lattice_angstrom": [[10.88, 0.0, 0.0], [0.0, 10.88, 0.0], [0.0, 0.0, 33.363]], "sites_fractional": [["Si", 0.9972, 0.9753, 0.4052], ["Si", 0.2866, 0.2691, 0.411], ["Si", 0.0114, 0.51, 0.406], ["Si", 0.222, 0.7133, 0.409], ["Si", 0.5201, 0.0185, 0.4079], ["Si", 0.7267, 0.2282, 0.4154], ["Si", 0.4747, 0.4869, 0.4101], ["Si", 0.7673, 0.7837, 0.409], ["Si", 0.1272, 0.3661, 0.3696], ["Si", 0.377, 0.1237, 0.3675], ["Si", 0.1298, 0.8634, 0.3658], ["Si", 0.3714, 0.6208, 0.3668], ["Si", 0.6249, 0.3745, 0.372], ["Si", 0.8753, 0.1271, 0.372], ["Si", 0.6276, 0.8806, 0.3657], ["Si", 0.8666, 0.6247, 0.3698], ["Si", 0.9992, 0.2461, 0.3277], ["Si", 0.2503, 0.9986, 0.3266], ["Si", 0.9958, 0.7443, 0.3263], ["Si", 0.2465, 0.4969, 0.3263], ["Si", 0.5023, 0.2536, 0.3273], ["Si", 0.7545, 0.0054, 0.3263], ["Si", 0.4996, 0.7489, 0.3269], ["Si", 0.7459, 0.4972, 0.3279], ["Si", 0.125, 0.125, 0.2853], ["Si", 0.375, 0.375, 0.2853], ["Si", 0.125, 0.625, 0.2853], ["Si", 0.375, 0.875, 0.2853], ["Si", 0.625, 0.125, 0.2853], ["Si", 0.875, 0.375, 0.2853], ["Si", 0.625, 0.625, 0.2853], ["Si", 0.875, 0.875, 0.2853], ["Si", 0.0, 0.0, 0.2446], ["Si", 0.25, 0.25, 0.2446], ["Si", 0.0, 0.5, 0.2446], ["Si", 0.25, 0.75, 0.2446], ["Si", 0.5, 0.0, 0.2446], ["Si", 0.75, 0.25, 0.2446], ["Si", 0.5, 0.5, 0.2446], ["Si", 0.75, 0.75, 0.2446], ["Si", 0.125, 0.375, 0.2038], ["Si", 0.375, 0.125, 0.2038], ["Si", 0.125, 0.875, 0.2038], ["Si", 0.375, 0.625, 0.2038], ["Si", 0.625, 0.375, 0.2038], ["Si", 0.875, 0.125, 0.2038], ["Si", 0.625, 0.875, 0.2038], ["Si", 0.875, 0.625, 0.2038], ["Si", 0.0, 0.25, 0.163], ["Si", 0.25, 0.0, 0.163], ["Si", 0.0, 0.75, 0.163], ["Si", 0.25, 0.5, 0.163], ["Si", 0.5, 0.25, 0.163], ["Si", 0.75, 0.0, 0.163], ["Si", 0.5, 0.75, 0.163], ["Si", 0.75, 0.5, 0.163], ["Si", 0.125, 0.125, 0.1223], ["Si", 0.375, 0.375, 0.1223], ["Si", 0.125, 0.625, 0.1223], ["Si", 0.375, 0.875, 0.1223], ["Si", 0.625, 0.125, 0.1223], ["Si", 0.875, 0.375, 0.1223], ["Si", 0.625, 0.625, 0.1223], ["Si", 0.875, 0.875, 0.1223], ["Si", 0.0003, 0.0005, 0.0791], ["Si", 0.2514, 0.25, 0.0787], ["Si", 0.007, 0.4948, 0.0807], ["Si", 0.2458, 0.7551, 0.0832], ["Si", 0.4959, 0.005, 0.0801], ["Si", 0.7478, 0.2502, 0.0816], ["Si", 0.501, 0.4991, 0.0801], ["Si", 0.7499, 0.7517, 0.0817], ["Si", 0.1242, 0.3658, 0.0344], ["Si", 0.3775, 0.1323, 0.0344], ["Si", 0.1454, 0.8898, 0.0384], ["Si", 0.3653, 0.6287, 0.0434], ["Si", 0.6398, 0.3848, 0.0387], ["Si", 0.8589, 0.1164, 0.0392], ["Si", 0.6198, 0.8735, 0.0411], ["Si", 0.8864, 0.6319, 0.0436], ["Si", 0.9572, 0.2557, 0.9981], ["Si", 0.289, 0.9809, 0.9878], ["Si", 0.0285, 0.7474, 0.0046], ["Si", 0.2288, 0.5312, 0.9985], ["Si", 0.5324, 0.2435, 0.9978], ["Si", 0.7082, 0.0136, 0.9946], ["Si", 0.4726, 0.7666, 0.0031], ["Si", 0.7975, 0.4942, 0.998], ["Mg", 0.8271, 0.2424, 0.8567], ["O", 0.2385, 0.2109, 0.4571], ["Mg", 0.8574, 0.4539, 0.9225], ["Mg", 0.5761, 0.6821, 0.8641], ["Mg", 0.0875, 0.0202, 0.6412], ["Mg", 0.9682, 0.5434, 0.6463], ["N", 0.5232, 0.1671, 0.5202], ["O", 0.6864, 0.2609, 0.8226], ["Mg", 0.8944, 0.8713, 0.6979], ["Mg", 0.6891, 0.7506, 0.5076], ["O", 0.7429, 0.9, 0.6661], ["O", 0.0005, 0.5266, 0.8911], ["Mg", 0.8165, 0.4091, 0.4927], ["Mg", 0.8084, 0.9287, 0.7887], ["O", 0.0517, 0.754, 0.4985], ["O", 0.2825, 0.5174, 0.952], ["O", 0.6071, 0.6173, 0.7499], ["O", 0.5008, 0.8668, 0.7218], ["O", 0.2524, 0.1194, 0.6453], ["Mg", 0.7932, 0.7518, 0.9653], ["O", 0.5103, 0.2198, 0.6153], ["Mg", 0.0944, 0.3836, 0.8698], ["Mg", 0.6559, 0.7858, 0.7057], ["O", 0.2911, 0.8615, 0.6708], ["Mg", 0.0373, 0.4252, 0.5603], ["Mg", 0.7638, 0.5887, 0.5699], ["O", 0.5218, 0.672, 0.9687], ["Mg", 0.905, 0.3926, 0.7817], ["Mg", 0.5496, 0.1609, 0.8407], ["Mg", 0.777, 0.9348, 0.8858], ["Mg", 0.602, 0.4008, 0.8611], ["Mg", 0.0567, 0.9384, 0.8443], ["O", 0.0396, 0.7749, 0.7211], ["Mg", 0.5299, 0.5514, 0.6306], ["O", 0.0537, 0.1262, 0.5903], ["N", 0.641, 0.4381, 0.595], ["N", 0.7752, 0.2632, 0.6489], ["Mg", 0.4158, 0.2885, 0.4848], ["N", 0.7509, 0.7763, 0.5669], ["Mg", 0.0738, 0.1785, 0.7957], ["Mg", 0.4226, 0.7378, 0.672], ["Mg", 0.6834, 0.4952, 0.7116], ["Mg", 0.9602, 0.9, 0.4803], ["O", 0.1216, 0.6265, 0.6482], ["Mg", 0.1704, 0.2084, 0.9559], ["O", 0.4425, 0.1287, 0.7149], ["O", 0.7187, 0.5546, 0.513], ["O", 0.5002, 0.5408, 0.8981], ["Mg", 0.0567, 0.5873, 0.4795], ["Mg", 0.5639, 0.0189, 0.7454], ["Mg", 0.3975, 0.7717, 0.7589], ["O", 0.8989, 0.3168, 0.5415], ["O", 0.6892, 0.7575, 0.4491], ["O", 0.9559, 0.034, 0.6812], ["O", 0.9044, 0.5719, 0.7903], ["Mg", 0.3323, 0.363, 0.8242], ["Mg", 0.5561, 0.9188, 0.8455], ["Mg", 0.5599, 0.0748, 0.5759], ["Mg", 0.3173, 0.9602, 0.6218], ["O", 0.7378, 0.3354, 0.8979], ["Mg", 0.5369, 0.5526, 0.5031], ["Mg", 0.214, 0.7187, 0.6061], ["O", 0.5071, 0.582, 0.4466], ["Mg", 0.0228, 0.9894, 0.9411], ["N", 0.0131, 0.2735, 0.7408], ["O", 0.9673, 0.8153, 0.9649], ["Mg", 0.65, 0.8277, 0.619], ["O", 0.431, 0.4232, 0.5248], ["Mg", 0.6822, 0.2389, 0.7664], ["N", 0.2415, 0.006, 0.8522], ["Mg", 0.269, 0.0172, 0.4642], ["O", 0.0022, 0.1624, 0.9619], ["Mg", 0.2379, 0.4888, 0.6424], ["O", 0.2609, 0.1913, 0.7909], ["Mg", 0.486, 0.7697, 0.453], ["Ge", 0.402, 0.826, 0.5473], ["Ge", 0.5164, 0.5474, 0.7888], ["O", 0.7367, 0.0716, 0.7522], ["N", 0.117, 0.6108, 0.4234], ["Mg", 0.096, 0.8612, 0.77], ["N", 0.6091, 0.1208, 0.9747], ["O", 0.116, 0.6336, 0.9845], ["O", 0.1337, 0.4595, 0.512], ["Mg", 0.1532, 0.2485, 0.6164], ["N", 0.4701, 0.9048, 0.5898], ["N", 0.8877, 0.38, 0.9795], ["O", 0.7984, 0.7886, 0.7453], ["Mg", 0.6129, 0.2155, 0.9202], ["O", 0.77, 0.3664, 0.7428], ["Mg", 0.3735, 0.3945, 0.915], ["O", 0.5927, 0.6979, 0.6576], ["N", 0.2649, 0.9295, 0.5205], ["Mg", 0.7448, 0.6764, 0.7958], ["N", 0.7508, 0.0605, 0.5857], ["Mg", 0.4024, 0.4861, 0.7154], ["O", 0.9662, 0.451, 0.4516], ["O", 0.4785, 0.8262, 0.8912], ["Mg", 0.3979, 0.2219, 0.6646], ["O", 0.283, 0.7644, 0.4532], ["O", 0.3612, 0.6142, 0.6291], ["O", 0.4249, 0.6756, 0.8094], ["Mg", 0.8735, 0.345, 0.6936], ["Mg", 0.2952, 0.1559, 0.8861], ["N", 0.4378, 0.4117, 0.7744], ["O", 0.1977, 0.4036, 0.5913], ["O", 0.1067, 0.7595, 0.8209], ["O", 0.2052, 0.299, 0.9076], ["N", 0.7582, 0.5751, 0.9556], ["O", 0.8865, 0.8766, 0.4247], ["O", 0.9785, 0.2993, 0.831], ["O", 0.9378, 0.9768, 0.5322], ["O", 0.5059, 0.7442, 0.513], ["O", 0.7272, 0.9188, 0.9531], ["Mg", 0.1094, 0.9777, 0.5578], ["N", 0.2269, 0.0315, 0.9428], ["Mg", 0.3681, 0.2573, 0.7475], ["Mg", 0.2817, 0.4969, 0.5457], ["O", 0.0745, 0.0003, 0.4474], ["Mg", 0.8147, 0.3576, 0.5946], ["Mg", 0.2914, 0.8929, 0.9002], ["Mg", 0.3993, 0.6769, 0.9253], ["Ge", 0.2115, 0.7783, 0.5046], ["Mg", 0.2597, 0.6665, 0.8396], ["O", 0.2013, 0.491, 0.8372], ["Mg", 0.1839, 0.7259, 0.6922], ["Mg", 0.0194, 0.6055, 0.8343], ["N", 0.2806, 0.6912, 0.5465], ["Mg", 0.9042, 0.1441, 0.5576], ["N", 0.7148, 0.8212, 0.8371], ["O", 0.634, 0.5478, 0.8265], ["O", 0.2733, 0.9229, 0.764], ["Mg", 0.7951, 0.0702, 0.6465], ["N", 0.6268, 0.114, 0.4308], ["Mg", 0.9204, 0.6481, 0.7367], ["Ge", 0.3193, 0.0315, 0.8054], ["N", 0.9877, 0.0078, 0.7877], ["N", 0.2788, 0.3531, 0.6962], ["O", 0.696, 0.9505, 0.5054], ["N", 0.4431, 0.28, 0.8702], ["O", 0.7734, 0.2871, 0.4562], ["Ge", 0.6245, 0.3296, 0.6401], ["O", 0.5024, 0.3341, 0.9573], ["O", 0.9466, 0.9809, 0.8884], ["Ge", 0.5807, 0.0593, 0.4832], ["O", 0.3341, 0.6535, 0.7185], ["Ge", 0.7834, 0.9321, 0.5541], ["O", 0.9134, 0.511, 0.5929], ["Mg", 0.9204, 0.0986, 0.7364], ["Mg", 0.3469, 0.9753, 0.7106], ["Mg", 0.5319, 0.3224, 0.5604], ["O", 0.1545, 0.8906, 0.6054], ["Mg", 0.5449, 0.9466, 0.9348], ["O", 0.6227, 0.0524, 0.8858], ["Ge", 0.1234, 0.3195, 0.7054], ["N", 0.3905, 0.3688, 0.4293], ["N", 0.3991, 0.8759, 0.9742], ["Mg", 0.108, 0.3391, 0.4691], ["N", 0.4595, 0.9656, 0.4533], ["O", 0.0447, 0.3568, 0.6599], ["Mg", 0.5846, 0.514, 0.9512], ["N", 0.4852, 0.0317, 0.8022], ["N", 0.5385, 0.4159, 0.6777], ["O", 0.861, 0.5392, 0.6932], ["Mg", 0.1293, 0.6092, 0.924], ["O", 0.2441, 0.7178, 0.8972]]}, "definitions": "The barrier for holes is the channel's valence edge less the insulator's, and that for electrons is the insulator's conduction edge less the channel's. By our own rule, the glass's valence edge passes over one filled level for every 20 anions, which in oxides usually puts it 0.2 to 0.7 eV under the highest, and with nitrogen can put it further. Its conduction edge passes over up to as many empty levels that are spread over fewer than ten atoms.", "notes_on_the_results": {"why_null": "Most of this design's stacks have no gap, so charge can cross their interfaces and pin the line-up. The mean barriers are left null, as are those of each stack with no gap."}, "run_times": ["r²SCAN and HSE06 on the channel's crystal in our DFT code (8 atoms): 26 s on 16 vCPUs (Intel Xeon).", "melt, quench and vibrations of the glass with PET-MAD, 6 runs (135 atoms): 2,316 to 2,453 s each on 4 vCPUs (AMD EPYC).", "r²SCAN relaxation of the glass in our DFT code, 6 runs (135 atoms): 157 to 928 s each on 16 vCPUs (Intel Xeon).", "levels of the glass in our DFT code, once with HSE06 and twice with dielectric-dependent PBE0, 6 runs (135 atoms): 361 to 932 s each on 16 vCPUs (AMD EPYC, Intel Xeon).", "melt and quench of the insulator on the channel with PET-MAD, 10 runs (253 atoms): 505 to 1,545 s each on 16 vCPUs (AMD EPYC, Intel Xeon).", "r²SCAN relaxation of the stack in our DFT code, 10 runs (253 atoms): 168 to 289 s each on 16 vCPUs (AMD EPYC, Intel Xeon)."]}